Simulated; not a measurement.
{"material": "HfO2 with Tb on 18.8% of the cation sites and compensating vacancies on 4.69% of the O sites, stress-free", "series": ["HfO2 with 6 X on cation sites and 3 anion vacancies, in a cell of 32 formula units, stress-free: the element X changes", "Fluorite oxides with 6 Tb on cation sites and 3 anion vacancies, in a cell of 32 formula units, stress-free: the host changes", "HfO2 with 2n Tb on cation sites and n anion vacancies, in a cell of 32 formula units, stress-free: the number n changes"], "method": "Plane-wave PAW DFT in our DFT code, with static nuclei, in a neutral periodic cell of 32 formula units, Hf26Tb6O61. Structures were searched with the learned potential PET-MAD, which also proposed the steps, and relaxed on r²SCAN+rVV10's forces at the k-point (¼, ¼, ¼). Values in r²SCAN, PBEsol and LDA are each relaxed again in that functional, on its own lattice, and HSE06's are single points on the r²SCAN+rVV10 structures. Energies, gaps and charges are taken on four k-points that include Γ, after a search for lower electronic states, which also tries spin in the main method, and in the others if the gap is narrow. A gap is between the last filled and the first empty level there, a defect's included. The smooth cutoff is centred at 570 eV, or 510 eV in HSE06. The cell's edges are free and its angles held, but for the monoclinic phase's own. The polar phase's long axis is a, its polar and spacer layers alternate along b, and its polar axis is c. Space groups are those of the pure oxides. Each phase was tested for a plateau by relaxing its atoms further, towards 0.001 eV/Å, and then its cell if they moved, and any fall of over 0.5 meV per formula unit was kept. The cations are in one fixed quasi-random arrangement. The 4f shell of Tb is held in the core. Coordinations are Hoppe's effective ones, with their weighted bond lengths. PET-MAD tried each compensating vacancy or guest anion on each site in turn, separately in each stress-free phase. With several such vacancies that reaches only a few of their arrangements, so a phase's lowest one may lie several to tens of meV per formula unit under the one that is given. The search for the tetragonal phase leans against forms in which Hf and Zr lose their eighth bond, and of two searches for a sevenfold phase, one that keeps it whole is preferred to one that half collapses. Two cells' levels are lined up by the mean electrostatic potential at their O atoms. There is no vibrational, surface or interface energy.", "known_errors": ["The checks against measurements give mean differences, for r²SCAN+rVV10 unless another method is named. Our marks were set beforehand. A value's is in brackets, and changes between compositions or stresses have to be within 50% of their size, with 80% going the right way.", "The polar phase's lattice constants, against measured ones of HfO2 with Ce, Y or Zr and of ZrO2: 0.6% off on 16 values (mark 1%). This met our marks.", "The HSE06 gap, against a film of Hf0.5Zr0.5O2: 6% too high on 1 value (mark 10%). This met our marks.", "The tetragonal phase's energy over the monoclinic's at 0 K, against the heats of that change in hot HfO2 and ZrO2: 28% too high on 2 values (mark 30%); the change is 98% off. This missed our marks.", "Whether the dopants with which one lab found a high remanent polarisation (Y, La, Sr, Ba, Nd, Sm and Er) favour polar over monoclinic HfO2, at 6.25%, more than those with a low one (Al, Ga, In, Mg, Co and Ni): 42 of 42 pairs go the right way. This met our marks. The order within either group wasn't tested.", "Which way HfO2's phases move with more Y, Sr, Ba, Mg or Ce, against experiment: 5 of 6 go the right way. This met our marks. The wrong one is Mg's.", "Other dopants weren't checked, nor the effects of vacancies or strain.", "VASP's r²SCAN+rVV10 differs by 6% on 23 energies (of 36 meV per formula unit on average).", "In undoped crystals, on 33 energies (of 47 meV per formula unit on average), the differences from the RPA are 6% for r²SCAN+rVV10, 33% for r²SCAN, 13% for PBEsol, 35% for LDA and 50% for HSE06.", "A doped cell's stress-free phases are searched twice, the second time harder. So a lower form may remain.", "Another quasi-random arrangement of the dopants changed 84 energies between phases by 24% on average, and 28 meV per formula unit at most."], "doubts": ["Some of these results are doubtful; see the notes after them."], "energy_over_the_polar_phase_meV_per_formula_unit": {"monoclinic (P2₁/c)": {"r²SCAN+rVV10": 31.7, "r²SCAN": 14.2, "HSE06": 5.8, "methods_agree_on_the_sign": "yes among these, but the polar phase isn't kept in PBEsol and LDA"}, "antipolar orthorhombic (Pbca)": {"r²SCAN+rVV10": 33.6, "r²SCAN": 33.6, "HSE06": 35.8, "methods_agree_on_the_sign": "yes among these, but the polar phase isn't kept in PBEsol and LDA"}, "tetragonal (P4₂/nmc)": {"r²SCAN+rVV10": -31.4, "r²SCAN": -25.6, "HSE06": -27.5, "methods_agree_on_the_sign": "yes among these, but the polar phase isn't kept in PBEsol and LDA"}}, "lowest_of_these": {"r²SCAN+rVV10": "tetragonal", "r²SCAN": "tetragonal", "HSE06": "tetragonal"}, "r²SCAN+rVV10_over_the_polar_phase_in_two_other_quasi_random_arrangements_searched_once_meV_per_formula_unit": [{"monoclinic": -18.9, "antipolar": -44.4, "tetragonal": -93.4}, {"monoclinic": -10.0, "antipolar": -33.4, "tetragonal": -65.3}], "changes": {"from": "HfO2, stress-free", "the monoclinic (P2₁/c) phase's energy over the polar phase's, in meV per formula unit": {"r²SCAN+rVV10": 75.9, "r²SCAN": 75.9, "HSE06": 75.1, "methods_agree_on_the_sign": "yes among these, but the polar phase isn't kept in PBEsol and LDA"}, "the antipolar orthorhombic (Pbca) phase's energy over the polar phase's, in meV per formula unit": {"r²SCAN+rVV10": 53.4, "r²SCAN": 49.6, "HSE06": 49.2, "methods_agree_on_the_sign": "yes among these, but the polar phase isn't kept in PBEsol and LDA"}, "the tetragonal (P4₂/nmc) phase's energy over the polar phase's, in meV per formula unit": {"r²SCAN+rVV10": -112.7, "r²SCAN": -108.3, "HSE06": -104.7, "methods_agree_on_the_sign": "yes among these, but the polar phase isn't kept in PBEsol and LDA"}, "the polar phase's gap, in eV": {"r²SCAN+rVV10": -0.4, "r²SCAN": -0.37, "HSE06": -0.42, "methods_agree_on_the_sign": "yes among these, but the polar phase isn't kept in PBEsol and LDA"}, "the polar phase's last filled and first empty levels, in eV": {"HSE06": [0.06, -0.36]}}, "phases": {"polar orthorhombic (Pca2₁)": {"search": "PET-MAD relaxed 507 starts, of which 132 kept this phase, and r²SCAN+rVV10 refined 8.", "r²SCAN+rVV10": {"a_b_c_A": [5.223, 5.122, 5.109], "volume_per_cation_site_A3": 34.17, "by_element": {"Tb": {"coordination": 7.0, "bond_A": 2.325, "bader_charge_e": 2.21}, "Hf": {"coordination": 6.5, "bond_A": 2.123, "bader_charge_e": 2.72}, "O": {"coordination": 3.4, "bond_A": 2.147, "bader_charge_e": -1.38}}, "mean_anion_shifts_from_fluorite_A": {"tetragonal_along_a": 0.255, "polar_along_c": 0.189, "antipolar_along_c": 0.205}, "rms_shift_from_the_pure_phase_A": 0.36}, "r²SCAN": {"a_b_c_A": [5.239, 5.134, 5.124]}, "gap_eV": {"r²SCAN+rVV10": 4.58, "r²SCAN": 4.61, "HSE06": 5.72}, "lowest_sites_found": [{"what": "anion vacancy", "bonded_sites": ["Hf", "Hf", "Hf"], "nearest_dopant_A": 3.5, "nearest_vacancy_A": 2.7}, {"what": "anion vacancy", "bonded_sites": ["Hf", "Hf", "Hf"], "nearest_dopant_A": 3.5, "nearest_vacancy_A": 2.7}, {"what": "anion vacancy", "bonded_sites": ["Hf", "Hf", "Tb"], "nearest_dopant_A": 2.0, "nearest_vacancy_A": 3.0}]}, "monoclinic (P2₁/c)": {"search": "PET-MAD relaxed 323 starts, of which 195 kept this phase, and r²SCAN+rVV10 refined 17.", "r²SCAN+rVV10": {"a_b_c_A": [5.318, 5.179, 5.206], "angles_deg": [90.0, 90.0, 98.5], "volume_per_cation_site_A3": 35.45, "by_element": {"Tb": {"coordination": 6.6, "bond_A": 2.297, "bader_charge_e": 2.19}, "Hf": {"coordination": 6.4, "bond_A": 2.117, "bader_charge_e": 2.71}, "O": {"coordination": 3.3, "bond_A": 2.139, "bader_charge_e": -1.37}}}, "r²SCAN": {"a_b_c_A": [5.341, 5.197, 5.216], "angles_deg": [90.0, 90.0, 98.7]}, "PBEsol": {"a_b_c_A": [5.318, 5.18, 5.205], "angles_deg": [90.0, 90.0, 98.8]}, "LDA": {"a_b_c_A": [5.265, 5.133, 5.163], "angles_deg": [90.0, 90.0, 98.8]}, "gap_eV": {"r²SCAN+rVV10": 4.3, "r²SCAN": 4.35, "PBEsol": 3.81, "LDA": 3.78, "HSE06": 5.43}, "last_filled_and_first_empty_levels'_shifts_from_the_polar_phase_eV": {"HSE06": [-0.08, -0.37]}, "lowest_sites_found": [{"what": "anion vacancy", "bonded_sites": ["Hf", "Tb", "Tb"], "nearest_dopant_A": 2.0, "nearest_vacancy_A": 5.5}, {"what": "anion vacancy", "bonded_sites": ["Hf", "Hf", "Hf"], "nearest_dopant_A": 3.8, "nearest_vacancy_A": 5.2}, {"what": "anion vacancy", "bonded_sites": ["Hf", "Hf", "Hf"], "nearest_dopant_A": 3.6, "nearest_vacancy_A": 5.2}]}, "antipolar orthorhombic (Pbca)": {"search": "PET-MAD relaxed 315 starts, of which 215 kept this phase, and r²SCAN+rVV10 refined 12.", "r²SCAN+rVV10": {"a_b_c_A": [5.253, 5.08, 5.127], "volume_per_cation_site_A3": 34.21, "by_element": {"Tb": {"coordination": 6.6, "bond_A": 2.302, "bader_charge_e": 2.2}, "Hf": {"coordination": 6.5, "bond_A": 2.125, "bader_charge_e": 2.72}, "O": {"coordination": 3.4, "bond_A": 2.145, "bader_charge_e": -1.37}}}, "r²SCAN": {"a_b_c_A": [5.264, 5.096, 5.143]}, "PBEsol": {"a_b_c_A": [5.247, 5.078, 5.124]}, "LDA": {"a_b_c_A": [5.203, 5.035, 5.079]}, "gap_eV": {"r²SCAN+rVV10": 4.45, "r²SCAN": 4.5, "PBEsol": 3.95, "LDA": 3.94, "HSE06": 5.57}, "last_filled_and_first_empty_levels'_shifts_from_the_polar_phase_eV": {"HSE06": [-0.15, -0.3]}, "lowest_sites_found": [{"what": "anion vacancy", "bonded_sites": ["Hf", "Tb", "Tb"], "nearest_dopant_A": 2.0, "nearest_vacancy_A": 2.8}, {"what": "anion vacancy", "bonded_sites": ["Hf", "Hf", "Hf", "Tb"], "nearest_dopant_A": 2.2, "nearest_vacancy_A": 2.8}, {"what": "anion vacancy", "bonded_sites": ["Hf", "Hf", "Hf"], "nearest_dopant_A": 3.6, "nearest_vacancy_A": 3.2}]}, "tetragonal (P4₂/nmc)": {"search": "PET-MAD relaxed 219 starts, of which 216 kept this phase, and r²SCAN+rVV10 refined 18.", "r²SCAN+rVV10": {"a_b_c_A": [5.13, 5.127, 5.127], "volume_per_cation_site_A3": 33.72, "by_element": {"Tb": {"coordination": 7.4, "bond_A": 2.347, "bader_charge_e": 2.22}, "Hf": {"coordination": 6.7, "bond_A": 2.135, "bader_charge_e": 2.73}, "O": {"coordination": 3.5, "bond_A": 2.159, "bader_charge_e": -1.38}}, "rms_shift_from_the_pure_phase_A": 0.37, "share_of_Hf_and_Zr_with_eight_bonds_of_those_that_vacancies_allow": 0.37}, "r²SCAN": {"a_b_c_A": [5.151, 5.136, 5.143]}, "PBEsol": {"a_b_c_A": [5.125, 5.122, 5.123]}, "LDA": {"a_b_c_A": [5.079, 5.076, 5.078]}, "gap_eV": {"r²SCAN+rVV10": 4.57, "r²SCAN": 4.67, "PBEsol": 4.05, "LDA": 4.01, "HSE06": 5.75}, "last_filled_and_first_empty_levels'_shifts_from_the_polar_phase_eV": {"HSE06": [0.09, 0.12]}, "note": "It's nearer to the cubic phase than to the tetragonal one, and that shift is from the cubic one.", "lowest_sites_found": [{"what": "anion vacancy", "bonded_sites": ["Hf", "Hf", "Hf", "Tb"], "nearest_dopant_A": 2.2, "nearest_vacancy_A": 3.6}, {"what": "anion vacancy", "bonded_sites": ["Hf", "Hf", "Hf", "Hf"], "nearest_dopant_A": 4.3, "nearest_vacancy_A": 5.7}, {"what": "anion vacancy", "bonded_sites": ["Hf", "Hf", "Hf", "Tb"], "nearest_dopant_A": 2.2, "nearest_vacancy_A": 3.6}]}, "non-polar orthorhombic (Pbcn)": {"search": "PET-MAD relaxed 507 starts, of which 0 kept this phase, and r²SCAN+rVV10 refined 2.", "not_found": "In r²SCAN+rVV10 it relaxed to a structure nearer to the tetragonal phase. It ended 0.34 Å rms from the pure tetragonal phase, with 2 atoms over 0.7 Å from its sites, and 22% of the way to the antipolar phase. That end lies at +1.6 meV per formula unit from the polar phase."}}, "r²SCAN+rVV10_structure_of_the_polar_phase": {"cell_A": [[10.446, 0.0, 0.0], [0.0, 10.244, 0.0], [0.0, 0.0, 10.218]], "fractional_positions": {"Tb": "0.0005 0.0142 0.0105; 0.2440 0.4999 0.2453; 0.5026 0.2437 0.2386; 0.4906 0.5016 0.4987; 0.4950 0.7460 0.7551; 0.7410 0.5076 0.2581", "Hf": "0.0133 0.0071 0.4954; 0.0085 0.2542 0.2645; 0.9750 0.2446 0.7414; 0.0214 0.5187 0.9885; 0.0112 0.5149 0.4943; 0.9901 0.7433 0.2470; 0.9838 0.7498 0.7463; 0.2415 0.0034 0.2508; 0.2253 0.0151 0.7492; 0.2463 0.2424 0.9984; 0.2640 0.2388 0.4913; 0.2326 0.5178 0.7411; 0.2666 0.7485 0.9978; 0.2642 0.7496 0.5035; 0.5266 0.9943 0.0197; 0.5068 0.0080 0.4998; 0.4869 0.2328 0.7476; 0.5138 0.5166 0.0040; 0.4838 0.7385 0.2547; 0.7411 0.9853 0.2770; 0.7306 0.0066 0.7456; 0.7498 0.2395 0.9927; 0.7593 0.2406 0.4835; 0.7528 0.5055 0.7577; 0.7712 0.7396 0.9965; 0.7602 0.7313 0.5057", "O": "0.1483 0.1492 0.1390; 0.1201 0.1359 0.3789; 0.1266 0.1538 0.6248; 0.0986 0.1590 0.8742; 0.0706 0.3988 0.1443; 0.1351 0.3802 0.4108; 0.0697 0.4097 0.6684; 0.1757 0.4076 0.9076; 0.1280 0.6523 0.1120; 0.1139 0.6423 0.3725; 0.1259 0.6468 0.6168; 0.1237 0.6497 0.8635; 0.0717 0.9132 0.1939; 0.1776 0.9097 0.4312; 0.0596 0.9181 0.6743; 0.1870 0.9168 0.9237; 0.3849 0.0984 0.1130; 0.3670 0.1077 0.3739; 0.3748 0.1123 0.6182; 0.3489 0.1484 0.8607; 0.3804 0.3658 0.0779; 0.3755 0.3595 0.3716; 0.3538 0.3626 0.6514; 0.3903 0.6166 0.1235; 0.3622 0.6245 0.3766; 0.3676 0.6193 0.6297; 0.3673 0.5949 0.8808; 0.3176 0.8395 0.1788; 0.4277 0.8488 0.4265; 0.3100 0.8578 0.6743; 0.4323 0.8437 0.9421; 0.6653 0.1127 0.1268; 0.6219 0.1219 0.3803; 0.6274 0.1668 0.6270; 0.6002 0.1350 0.8861; 0.6434 0.3803 0.0948; 0.6378 0.3706 0.3972; 0.5881 0.3901 0.8217; 0.6249 0.6452 0.1247; 0.6193 0.6467 0.3785; 0.6414 0.6123 0.6290; 0.6378 0.6260 0.8855; 0.5742 0.9020 0.1909; 0.6751 0.8980 0.4412; 0.5637 0.9331 0.6760; 0.6806 0.8978 0.9156; 0.8942 0.1965 0.1153; 0.8743 0.1148 0.3636; 0.8758 0.1094 0.6155; 0.8490 0.1194 0.8639; 0.8910 0.3685 0.3815; 0.8146 0.3532 0.6432; 0.8824 0.3724 0.8987; 0.8891 0.6085 0.1198; 0.8732 0.6229 0.3813; 0.8859 0.6099 0.6273; 0.8762 0.6132 0.8703; 0.8293 0.8534 0.1596; 0.9155 0.8574 0.4132; 0.8108 0.8406 0.6749; 0.9289 0.8378 0.9161"}}, "notes_on_the_results": {"doubts": ["The cell that is listed as the polar phase is strongly distorted, and lies 37% of the way to the antipolar phase. The other energies count from it.", "In PBEsol, the polar phase distorted past our own limits for counting it as that phase, or changed its variant. It ended 0.36 Å rms from the pure polar phase, with 7 atoms over 0.7 Å from its sites, and 38% of the way to the antipolar phase.", "In LDA, the polar phase distorted past our own limits for counting it as that phase, or changed its variant. It ended 0.36 Å rms from the pure polar phase, with 7 atoms over 0.7 Å from its sites, and 38% of the way to the antipolar phase.", "Of two searches for the stress-free antipolar phase, before any neutral vacancy was added, the less distorted cell was kept, which lay 13% of the way to another phase or variant. The other, at 33%, was 27 meV per formula unit lower in r²SCAN+rVV10.", "The cell that is listed as tetragonal is so only on average. It has distorted with the cell's own period, and only 37% of the Hf and Zr that could have eight bonds keep them. An undistorted tetragonal phase would lie higher."]}, "run_times": ["one phase's search with PET-MAD, and its r²SCAN+rVV10 relaxations in our DFT code, 20 runs (93 atoms): 1,193 to 12,211 s each on 8 vCPUs (AMD EPYC, AMD EPYC 9755, Intel Xeon).", "tighter r²SCAN+rVV10 relaxations of the phases in our DFT code, 12 runs (93 atoms): 67 to 118 s each on 8 vCPUs (AMD EPYC 9755, Intel Xeon 6975P-C).", "r²SCAN+rVV10 single points in our DFT code, with a search for lower electronic states and Bader charges (93 atoms): 1,801 s on 8 vCPUs (AMD EPYC 9755).", "the phases, bands and saddle relaxed again in r²SCAN, in our DFT code, with steps from PET-MAD (93 atoms): 343 s on 8 vCPUs (AMD EPYC 9755).", "tighter r²SCAN relaxations of the phases in our DFT code (93 atoms): 260 s on 8 vCPUs (AMD EPYC 9755).", "r²SCAN single points in our DFT code, with a search for lower electronic states (93 atoms): 588 s on 8 vCPUs (AMD EPYC 9755).", "the phases, bands and saddle relaxed again in PBEsol, in our DFT code, with steps from PET-MAD (93 atoms): 177 s on 8 vCPUs (AMD EPYC 9755).", "tighter PBEsol relaxations of the phases in our DFT code (93 atoms): 141 s on 8 vCPUs (AMD EPYC 9755).", "PBEsol single points in our DFT code, with a search for lower electronic states (93 atoms): 179 s on 8 vCPUs (AMD EPYC 9755).", "the phases, bands and saddle relaxed again in LDA, in our DFT code, with steps from PET-MAD (93 atoms): 245 s on 8 vCPUs (AMD EPYC 9755).", "tighter LDA relaxations of the phases in our DFT code (93 atoms): 176 s on 8 vCPUs (AMD EPYC 9755).", "LDA single points in our DFT code, with a search for lower electronic states (93 atoms): 237 s on 8 vCPUs (AMD EPYC 9755).", "HSE06 single points in our DFT code, with a search for lower electronic states (93 atoms): 48 s on one H100.", "r²SCAN+rVV10 single points in our DFT code, with a search for lower electronic states, 2 runs (93 atoms): 268 to 343 s each on 8 vCPUs (AMD EPYC 9755)."]}